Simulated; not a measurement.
{"formula": "NaAlSiO4", "space_group": "Pca2_1", "property": "point defect", "of": {"defect": "V on Al's site", "site": ["Al", "4a", 0.2203, 0.5472, -0.003]}, "method": {"name": "r²SCAN supercell at one k-point, searched from several starting structures in PBEsol, relaxed in VASP, given its energies by single points in our DFT code, corrected for its size, and set against HSE06's band edges", "program": "VASP 6.6.1 for the supercells' structures, with our DFT code for their energies, our DFT code for the band edges and the permittivity, and pydefect 0.10.1 for the correction", "known_error": "Twenty-nine levels of Ti to Cu, nearly all in tetrahedral semiconductors, were 0.2 eV from measured ones on average, but both in gaps of over 3.5 eV were 0.8 too high; formation energies were 0.5 eV off for Schottky and Frenkel pairs, nearly all in halides, and a like calculation of neutral oxygen vacancies was 0.8 eV off. All those tests but the oxygen vacancies' had VASP's energies for the supercells, and not our DFT code's. The cells weren't relaxed again in our DFT code, which would usually change the energies only slightly. A capture's relaxation and emission peak are more sensitive to that."}, "notes": ["Where V has a partly filled d or f shell, its levels are less sure, since r²SCAN misplaces such a shell.", "The remaining notes are on the crystal's structure and ground state.", "The gap in r²SCAN is typically 20 to 30% too narrow, by our tests."], "caution": "Some of these results are doubtful; see the notes after them.", "structure": {"cell": {"a": 10.259, "b": 5.16, "c": 13.999}, "sites": [["Na", "4a", 0.0243, 0.0487, 0], ["Na", "4a", 0.2123, 0.5582, 0.2476], ["Al", "4a", 0.0274, 0.9404, 0.7491], ["Al", "4a", 0.2203, 0.5472, -0.003], ["Si", "4a", 0.0312, 0.4412, 0.6224], ["Si", "4a", 0.2225, 0.0468, 0.3741], ["O", "4a", 0.0024, 0.856, 0.1515], ["O", "4a", -0.0075, 0.6241, 0.7124], ["O", "4a", 0.0575, 0.4882, 0.0296], ["O", "4a", 0.0708, 0.9875, 0.3482], ["O", "4a", 0.1837, 0.483, 0.5975], ["O", "4a", 0.1908, 0.9628, 0.7825], ["O", "4a", 0.2632, 0.8754, 0.4667], ["O", "4a", 0.2444, 0.3517, 0.3979]], "relaxed_in": "r²SCAN", "starting_structure": "a measured one from the Crystallography Open Database"}, "values": {"host_band_gap_eV": 6.52, "stable_charges": [2, 1, 0, -1], "transition_levels": [{"charges": "+2/+1", "above_valence_band_eV": 1.74, "below_conduction_band_eV": 4.78}, {"charges": "+1/0", "above_valence_band_eV": 3.31, "below_conduction_band_eV": 3.21}, {"charges": "0/-1", "above_valence_band_eV": 6.23, "below_conduction_band_eV": 0.29}], "formation_energy_with_fermi_level_at_valence_band_top_eV": {"+2": -4.3, "+1": -2.56, "0": 0.74, "-1": 6.97}, "formation_energy_with_fermi_level_in_mid_gap_eV": 0.7, "growth_for_these_energies": {"favours_the_defect": "most", "chemical_potentials_from_elements_at_0_K_eV": {"V": -0.83, "Al": -2.69}, "in_equilibrium_with": ["solid V₂O₃ from the Materials Project", "solid Na₂SiO₃ from the Materials Project", "solid NaVSi₂O₆"]}, "unpaired_electrons": {"+2": 0, "+1": 1, "0": 2, "-1": 3}, "capture_of_a_carrier": {"charge_before": 0, "captures": "hole", "zero_phonon_line_eV": 3.31, "relaxation_energy_eV": 1.31, "mean_phonon_energy_meV": 96, "huang_rhys_factor": 13.6, "classical_barrier_to_nonradiative_capture_eV": 0.77, "emission_peak_if_radiative_eV": 2.0, "emission_width_at_300_K_eV": 0.86}}, "ground_state": {"method": "r²SCAN", "program": "our DFT code", "energy_above_hull_meV_per_atom": 0, "magnetic_order": "none"}, "notes_on_the_results": {"notes": ["Charges from +2 to −2 were calculated, in a supercell of 112 atoms whose images lie 10.3 Å apart. There, at one mean-value k-point, away from Γ, VASP relaxed 26 defect structures with PBEsol, and then, with r²SCAN, the best at each charge that the defect held. A relaxation stops, often at its first step in the second functional, once it is predicted to gain under 4 meV more in the first or 8 meV in the second, and that gain is counted. One that runs out of steps may have up to 50 meV left. The size correction (after Kumagai and Oba) uses a static permittivity of 4.6 to 5.6 by axis. Of two sites it is on the one that is lowest at a charge of +2, by 0.02 eV in PBEsol. Its other charges were started only there, and on another site its levels may differ.", "Aligned by the mean electrostatic potential, HSE06's valence-band top lies 0.84 eV below r²SCAN's, and its conduction-band bottom 0.26 eV above r²SCAN's, whose gap is 5.42 eV with the supercell's settings. Unless it is said below, a deep level stays put while those edges move, so its depth changes by that edge's shift.", "The formation energies and levels are from single points in our DFT code with r²SCAN, at the same k-point, on the structures that VASP relaxed: the perfect cell's and the defect's at charges of +2, +1, 0 and −1. The elements' energies are our DFT code's too, as the chemical potentials are. The structures, the spins, the orbitals that decide which states count and the relaxation that follows a capture are VASP's. So are r²SCAN's own gap and band edges above, and the energy by which the perfect crystal traps a carrier, which therefore compares only roughly with the energies here. Any other structure's energy is VASP's, plus the two codes' difference at the nearest of those charges.", "At a charge of +2, it has 4 O at 1.72 Å, where Al had 4 O at 1.75 Å. At a charge of +1, with one unpaired electron and 95% of the atoms' spin on one V, it has 4 O at 1.80 Å, where Al had 4 O at 1.75 Å. At a charge of 0, with two unpaired electrons and 97% of the atoms' spin on one V, it has 4 O at 1.89 Å, where Al had 4 O at 1.75 Å. At a charge of −1, with three unpaired electrons and 97% of the atoms' spin on one V, it has 4 O at 1.98 to 2.05 Å, where Al had 4 O at 1.75 Å.", "At a charge of 0 the defect can capture a hole from the valence-band top, which frees 3.31 eV. The atoms then move, by 2.4 amu^½ Å in mass-weighted distance, and give 1.31 eV to phonons, so the emission peaks at 2.00 eV. Of that relaxation, 0.40 eV is the correction for the cell's size, mostly for the ions' polarisation beyond it. The motion and its forces are only those within the cell. By the forces that set off that motion, the phonons' mean energy is 96 meV, and so the Huang–Rhys factor is 14. That makes the band 0.83 eV wide at half its height in the cold, and 0.86 eV at 300 K. The two states' parabolas cross 0.77 eV up, which is the classical barrier to capture without light. Any error in HSE06's gap passes into these energies. Stiff modes rule the phonons' mean energy, so the Huang–Rhys factor is a lower bound. This isn't the light of a transition within V's own d or f shells, which wasn't calculated. The hole is taken from its band's edge, though by this method it first traps itself in this crystal, by 0.91 eV, which would lower the zero-phonon line by as much. In our tests in GaN, this method's emission peaks were 0.15 to 0.9 eV too low.", "O₂ is taken as no richer than at 1000 K and 1 bar, and all else is at 0 K. With the Fermi level less than 2.56 eV above the valence-band top its energy is below zero, so it would form until it had pushed the Fermi level back.", "Only the nearest neighbours are listed, so longer bonds may be left out. HSE06 often makes so wide a gap too narrow, by a few tenths of an eV or, in the widest, by over 2 eV, so levels may lie further from one edge or both than is given, and one just inside the true gap may be missed. The edges' error also passes into the formation energies of charged states, and of those with a shallow or localised carrier."]}, "run_times": {"this_property": ["Our DFT code, r²SCAN single point (56 atoms, 16 k-points): 35 s on 4 vCPUs (AMD EPYC).", "Our DFT code, HSE06 single point (56 atoms, 8 k-points): 2.1 min on 32 vCPUs (AMD EPYC).", "Our DFT code, r²SCAN single point with band energies (56 atoms, 32 k-points, bands at 4 k-points): 24 s on 16 vCPUs (AMD EPYC).", "Our DFT code, r²SCAN DFPT Γ-point phonons, permittivity and Born charges with their ground state (56 atoms, 16 k-points, further k-points of its own for the field's response): 3.6 min on 16 vCPUs (AMD EPYC).", "pydefect, finite-size charge corrections, 28 runs: 2 to 8 s each on 4 vCPUs, summing to 75 s.", "Our DFT code, r²SCAN single point, 5 runs (112 atoms, 1 k-point): from 49 s (charged cell) to 3.4 min (spin-polarised, charged cell) on 4 vCPUs (Intel Xeon), summing to 9.8 min.", "Its runs, timed or not, include those on the perfect crystal, and any on an element, but not those behind its hull of competing phases."]}}